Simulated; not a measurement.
{"formula": "Co5NiGa6", "space_group": "Cmmm", "property": "Bader charges", "method": {"name": "r²SCAN, with Bader's analysis of the density", "program": "our DFT code", "known_error": "In our tests on over 100 crystals, our DFT code's and VASP's mean charges of an element differed by 0.01 e in the median, and by about 0.3 e at most, in perchlorates, where our DFT code's match a calculation with all the electrons."}, "notes": ["Sites are numbered by element in the order of the structure's list, and are given only where an element's atoms differ by 0.05 e or more.", "A Bader charge is not an oxidation state: in a salt it's usually smaller, and in an alloy it also counts how the atoms share the space.", "Our own script averages the atoms' charges, and gives any maximum of the density on a bond between two like atoms of a non-metal or metalloid to those atoms.", "Electrons between the atoms, as in an electride, count as an atom's unless the density has a maximum there.", "The remaining notes are on the crystal's structure and ground state.", "r²SCAN puts the magnetic metals Cr, Fe and Co too low in energy beside many of their compounds, so one that has been made can seem unstable, most of all where that element is among its competing phases.", "r²SCAN can give a metal moments that are too large, or that the real one lacks, and can choose the wrong order."], "structure": {"cell": {"a": 4.085, "b": 12.262, "c": 5.638}, "sites": [["Co", "2a", 0, 0, 0], ["Co", "4i", 0, 0.3338, 0], ["Co", "4j", 0, 0.3359, 0.5], ["Ni", "2d", 0, 0, 0.5], ["Ga", "4l", 0, 0.5, 0.246], ["Ga", "8n", 0, 0.168, 0.2479]], "relaxed_in": "r²SCAN", "starting_structure": "a calculated one from the Alexandria database"}, "values": {"mean_charges_e": {"Co": -0.31, "Ni": -0.38, "Ga": 0.32}, "charges_of_unlike_sites_e": {"Co1": -0.27, "Co2": -0.36, "Co3": -0.27}, "mean_basin_volumes_Å3": {"Co": 11.9, "Ni": 12.1, "Ga": 11.6}}, "ground_state": {"method": "r²SCAN", "program": "our DFT code", "energy_above_hull_meV_per_atom": 9, "magnetic_order": "ferrimagnetic"}, "run_times": {"this_property": ["Our DFT code, r²SCAN single point with Bader charges (12 atoms, 576 k-points, spin-polarised): 63 s on 16 vCPUs (AMD EPYC)."]}}